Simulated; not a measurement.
{"film": "amorphous In–Zn oxide (In:Zn = 1:1)", "defect": "two H in an oxygen vacancy", "series": "Pairs of H in oxygen vacancies in amorphous In–Zn oxide (In:Zn = 1:1), from site to site", "method": "Plane-wave PAW DFT in our DFT code, at the one k-point (¼, ¼, ¼) and at the film's own fixed lattice. r²SCAN found the structures, with the middle of a smooth cutoff at 330 eV in the searches and then at 540 eV. HSE06, DD-PBE0 and HISS are single points at those structures, at 510 eV. DD-PBE0 has 1/ε∞ = 0.248 of exact exchange, by the film's calculated ε∞, and HISS is a double range-separated hybrid. An even number of electrons was relaxed without spin, and then tested for a lower magnetic state in r²SCAN, but in the hybrids only at saddles with a narrow gap. \"HSE06, relaxed\" is no single point, but has each structure converged again in HSE06. At each charge DFT relaxed starting structures about the site, and for a full shell that stayed there a learned potential proposed more. The lowest form at the site was taken, which needn't be the lowest in the cell. Where hops were searched, it then settled, step by step, into any lower minimum that it reaches with its electrons kept, either over less than 0.2 eV or, if that minimum is no hop away, by a way no higher than its lowest hop. Values are for the settled form unless they say otherwise. At charge 0 only forms with both H on metals were searched, and others may lie lower. At +2, which was searched less widely, the pair is H₂, or one H on metal with a hydroxyl near it. A formation energy has the Fermi level at the conduction edge, counts O from ½O₂ and H from ½H₂ at rest, and has Kumagai and Oba's correction for a charge's images. A level (q/q′) is the Fermi level at which those charges tie. Levels are counted from the same method's conduction edge in the perfect cell, with its atoms at rest, so a negative one is in the gap and a positive one in the band. That edge is at Γ, from a 2×2×2 mesh. Electrons that spread over more than a quarter of the atoms are the band's, and give no value. Atoms' shares and charges, lengths and harmonic wavenumbers are r²SCAN's. A free energy adds the ideal gas and three modes for each atom that comes or goes, and no other change in the film's vibrations or edges. To see whether the glass itself had relaxed, each full shell's form was undone, with any missing O put back in the best of up to 25 holes. A form one hop away wasn't, and may include such a gain. It's the end of one of the lowest few hops, and others may end lower. In, Ga and Zn count as bonded to O within 2.65, 2.35 and 2.5 Å, and to H within 2.45, 2.2 and 2.25. A bond to O is broken or made if it passes that by 0.15 Å on both sides. Coordinates are in Å from the O, the vacant site, the H or the middle of two H.", "film's_making": "The film is modelled by 7 cubic, periodic and stoichiometric cells of 162 atoms, with no surface and no hydrogen of their own. A learned potential cooled each from a melt, at 10 K/ps from 1,900 to 700 K, at no pressure. 5 more of this film's cells were dropped for beginning to crystallise. r²SCAN relaxed the cells to zero pressure, though a cube keeps a shear stress of about 1 GPa, and aged them: it put a vacancy (neutral, and +2) or a proton at each O, or a hydride beside each metal atom, relaxed, undid that and relaxed again, and kept any form that was over 0.04 eV lower with no O–O or metal–metal bond. A wider search can still find lower ones. A sputtered or ALD film isn't made so, and its structure may differ.", "known_errors": "At 34 sites r²SCAN's search was repeated with twice the effort and another seed. Of their 60 forms, 49 kept their energy within 0.05 eV. Seven came out lower, by up to 0.4 eV (about 30% of r²SCAN's gap), and four higher, by up to 0.75. Forms in five compositions were relaxed again in cells eight times as large, in r²SCAN at the lower cutoff and with no new search. Some bare vacancies then gave their electrons to the band, and fell by 0.4 to 1.5 eV (30% of r²SCAN's gap or more), so the small cell can hold forms that a film wouldn't. They were all three neutral ones whose filled level lay within 0.3 eV of the conduction edge, three of 13 from there to 0.7, and seven of nine at +1 within 0.6, but none of 13 deeper forms. With electrons kept at the defect, 39 levels moved by 0.05 eV (root mean square; 4% of that gap), and 81 formation energies by 0.06, but 20 others, in which more than five atoms move over 0.5 Å, by 0.18 (15%). At the same structures, 16 r²SCAN levels differed in VASP by 0.04 eV, and 40 formation energies by 0.07 (root mean squares; 3 and 5% of the gap). From each method's conduction edge, 29 levels lay on average 0.57 eV higher in r²SCAN than in the RPA with G₀W₀'s edge, and 0.40 higher in HSE06 (19 and 14% of G₀W₀'s gap). DD-PBE0's and HISS's differed from the RPA's by 2 and 5% of it (root mean squares), though their gaps are 17% wider.", "lab_check": "We found no measured thermodynamic level or formation energy of this defect in an amorphous film, so those and their trends with composition are unchecked. HSE06's gap of amorphous InGaZnO₄ is 21% under measured ones, and DD-PBE0's and HISS's are 8 to 9% over.", "cell": {"atoms": "In36 Zn36 O90", "side_Å": 12.68, "film's_density_g/cm³": 6.32}, "site": "cell 3, site 139 (In3Zn), an O that was chosen at random, apart from its cell's others", "that_O_in_the_perfect_film": {"its_metals_(and_how_many_O_each_has)": "Zn at 1.97 Å (4 O), In at 2.17 Å (6 O), In at 2.17 Å (6 O), In at 2.22 Å (5 O)", "Bader_charge_e": -1.3, "electron's_potential_energy_over_the_mean_at_O_eV": 0.01, "atoms_within_3.5_Å_xyz": "O 0.00 0.00 0.00; Zn -1.63 0.85 0.70; In -0.24 0.90 -1.96; In -0.04 -2.10 -0.54; In 2.22 0.10 0.12; O 1.81 1.48 -1.38; O 0.05 -1.15 -2.51; O -2.23 1.44 -1.19; O 0.07 -2.52 1.54; O 2.18 -1.98 -0.35; O 1.85 2.03 1.39; O -2.80 -0.54 1.42; O -1.33 1.64 2.43; Zn -1.44 -1.60 2.45; Zn 0.52 1.90 2.85; In 1.12 3.30 -0.17"}, "cell's_gap_eV": {"r²SCAN": 0.83, "HSE06": 1.87, "DD-PBE0": 2.53, "HISS": 2.76, "HSE06, relaxed": 1.94}, "calculated_static_permittivity_in_the_correction": 14.6, "charges": [{"charge": "+2", "starting_structures": "31, of which 1 went to another place or bonding", "hydrogen_is": "one H on metal and a hydroxyl", "hydrogen": [{"nearest_O_Å": 2.676, "its_metals": "Zn at 1.70 Å (3 O), In at 2.15 Å (5 O), In at 2.24 Å (5 O)", "other_H_Å": 3.411, "Bader_charge_e": -0.49}, {"nearest_O_Å": 0.978, "next_O_Å": 1.81, "between_those_O_Å": 2.78, "nearest_O's_metals": "In at 2.12 Å (5 O), In at 2.18 Å (5 O)", "other_H_Å": 3.411, "Bader_charge_e": 0.59}], "from_the_chosen_site_Å": 1.76, "film's_change": {"furthest_move": "In by 0.53 Å", "move_over_0.5_Å": "1 In and 1 Zn", "bonds_broken": "2 Zn–O"}, "atoms_within_3.5_Å_xyz": "Zn -1.12 -0.84 0.11; H 0.25 -1.59 -0.56; H -0.25 1.59 0.56; O -0.79 0.26 1.67; O 0.00 2.17 -0.19; O -1.68 -0.10 -1.71; Zn 1.07 0.29 2.30; O 2.38 0.41 0.84; In 0.27 -0.68 -2.52; In 1.94 1.61 -0.84; O 2.32 -0.32 -1.88; In -1.26 1.99 -1.96; O 0.62 1.48 -2.71; Zn -2.24 1.62 1.68; O -2.29 -2.13 0.90", "H's_wavenumbers_cm⁻¹": [3428, 1332, 1032, 855, 720, 645], "formation_energy_eV": {"r²SCAN": 1.61, "HSE06": 1.63, "DD-PBE0": 2.22, "HISS": 2.41}, "of_which_the_images'_correction_in_r²SCAN_eV": 0.34, "to_add_for_a_free_energy_eV": {"for its O, against 0.2 bar of O₂": {"100 °C": -0.39}, "for its H, against 0.05 bar of H₂": {"100 °C": 0.73}, "note": "Those two gases can't be in equilibrium together. In H₂, water sets a far lower potential for O, which wasn't calculated."}}, {"charge": "+1", "starting_structures": "2, of which 2 gave electrons to the conduction band", "no_form": "r²SCAN found none here, and the hybrids weren't tried."}, {"charge": "0", "starting_structures": "39", "hydrogen_is": "two H on metals", "hydrogen": [{"nearest_O_Å": 2.61, "its_metals": "Zn at 1.77 Å (3 O), In at 1.86 Å (5 O)", "other_H_Å": 2.19, "Bader_charge_e": -0.49}, {"nearest_O_Å": 2.458, "its_metals": "Zn at 1.79 Å (3 O), In at 1.98 Å (5 O), In at 2.02 Å (5 O)", "other_H_Å": 2.19, "Bader_charge_e": -0.47}], "from_the_chosen_site_Å": 0.72, "film's_change": {"furthest_move": "O by 1.17 Å", "move_over_0.5_Å": "2 O and 1 In", "bonds_broken": "1 In–O and 1 Zn–O", "bonds_made": "3 Zn–O"}, "atoms_within_3.5_Å_xyz": "H -0.14 -1.08 0.06; H 0.14 1.08 -0.06; Zn -1.26 0.18 0.59; In 0.09 0.35 -1.94; O -1.98 0.84 -1.27; O 2.16 0.64 -1.41; O -0.98 1.07 2.29; In 0.32 -2.79 -0.54; O 2.21 1.41 1.37; In 1.31 2.68 -0.10; O 0.36 -1.71 -2.43; O -2.46 -1.15 1.40; In 3.06 -0.61 -0.07; Zn 0.87 1.23 2.80; O 0.37 2.54 -2.24; Zn -1.06 -2.24 2.41", "H's_wavenumbers_cm⁻¹": [1669, 1286, 1079, 880, 693, 539], "formation_energy_eV": {"r²SCAN": 4.45, "HSE06": 4.26, "DD-PBE0": 4.27, "HISS": 4.46, "HSE06, relaxed": 4.25}, "a_lower_form_one_hop_away": {"hop": "H moves among the metals", "barrier_in_r²SCAN_eV": 1.13, "formation_energy_eV": {"r²SCAN": 4.37, "HSE06": 4.35, "DD-PBE0": 4.34, "HISS": 4.69, "HSE06, relaxed": 4.35}}, "to_add_for_a_free_energy_eV": {"for its O, against 0.2 bar of O₂": {"100 °C": -0.39}, "for its H, against 0.05 bar of H₂": {"100 °C": 0.61}, "note": "Those two gases can't be in equilibrium together. In H₂, water sets a far lower potential for O, which wasn't calculated."}}], "level_(+2/0)_from_the_conduction_edge_eV": {"r²SCAN": 1.42, "HSE06": 1.31, "DD-PBE0": 1.02, "HISS": 1.03}, "that_level_with_the_lower_forms_one_hop_away_eV": {"r²SCAN": 1.38, "HSE06": 1.36, "DD-PBE0": 1.06, "HISS": 1.14}, "stable_charge_at_the_conduction_edge,_before_any_hop": {"r²SCAN": "+2", "HSE06": "+2", "DD-PBE0": "+2", "HISS": "+2"}, "those_methods_agree_on_it": true, "formation_energy_of_this_site's_vacancy_with_no_H,_before_any_settling_elsewhere,_by_charge_eV": {"+2": {"r²SCAN": 2.82, "HSE06": 2.89, "DD-PBE0": 3.5, "HISS": 3.91, "HSE06, relaxed": 2.95}}, "energy_of_filling_it_from_H₂,_for_each_H,_with_electrons_at_the_conduction_edge_eV": {"from charge +2 to 0": {"r²SCAN": 0.81, "HSE06": 0.68, "DD-PBE0": 0.38, "HISS": 0.28, "HSE06, relaxed": 0.65}}, "notes": ["At charge +2, relaxing in HSE06 led to another structure, with a move of 1.1 Å, so that has no value."], "note_on_the_runs": "A run of rough relaxations has up to four, with the time of all and the steps of the longest.", "run_times": ["rough r²SCAN relaxations of a search, in our DFT code, 23 runs (162 to 163 atoms): 52 to 534 s each on 8 vCPUs (AMD EPYC, Intel Xeon).", "relaxations with a learned potential, and not DFT, 2 runs (163 atoms): 5 to 7 s each on one shared H100.", "r²SCAN relaxation and single point, in our DFT code, 4 runs (162 to 163 atoms): 262 to 318 s each on 8 vCPUs (AMD EPYC).", "single points in HSE06, DD-PBE0, HISS, with the search for lower states, in our DFT code, 3 runs (162 to 163 atoms): 35 to 51 s each on one H200.", "HSE06 relaxation and single point, in our DFT code, 3 runs (162 to 163 atoms): 19 to 23 s each on one H200.", "r²SCAN force constants by finite differences, in our DFT code, 3 runs (162 to 163 atoms): 219 to 556 s each on 8 vCPUs (AMD EPYC).", "the molecule O₂ in each method, in our DFT code (2 atoms): 44 s on one H200.", "the molecule H₂ in each method, in our DFT code (2 atoms): 56 s on one H200.", "single points in r²SCAN, HSE06, DD-PBE0, HISS, with the search for lower states, in our DFT code (162 atoms): 109 s on one H200.", "single points in HSE06, with the search for lower states, in our DFT code (162 atoms): 41 s on one H200."]}